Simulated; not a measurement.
{"formula": "WAs2", "space_group": "C2/m", "property": "plasma frequency and Fermi velocity", "method": {"name": "r²SCAN", "program": "The DFT code and BoltzTraP2 26.3.1", "known_error": "In our tests on 28 metals, its plasma frequencies missed the measured ones by 13% in the median and were mostly too high, most of all in the magnets Fe and FeSn, at 1.7 and 2.6 times the measured."}, "notes": ["BoltzTraP2 interpolated the bands from 1566 irreducible k-points. The sums over the Fermi surface are at 300 K, without spin–orbit coupling. The plasma frequency is Drude's, unscreened. All electrons are taken to have one mean free path λ, which isn't calculated. Correlations that make electrons heavier are left out."], "caution": "The crystal's structure or ground state is in some doubt; see the notes after the results.", "structure": {"cell": {"a": 9.072, "b": 3.35, "c": 7.711, "beta": 119.38}, "sites": [["W", "4i", 0.1527, 0, 0.2014], ["As", "4i", 0.1454, 0, 0.5321], ["As", "4i", 0.4036, 0, 0.1072]], "relaxed_in": "r²SCAN", "starting_structure": "a calculated one from the Materials Project"}, "values": {"plasma_frequency_eV": 3.08, "rms_fermi_velocity_1e5_m_per_s": 4.28, "resistivity_times_mean_free_path_1e-16_ohm_m2": 23.7, "lowest_plasma_frequency_eV": 2.21, "highest_plasma_frequency_eV": 4.12, "resistivity_times_mean_free_path_along_best_axis_1e-16_ohm_m2": 14.7, "resistivity_times_mean_free_path_along_worst_axis_1e-16_ohm_m2": 39.3}, "ground_state": {"method": "r²SCAN", "program": "dft", "energy_above_hull_meV_per_atom": 17, "magnetic_order": "none"}, "notes_on_the_results": {"notes": ["The plasma frequency is 4.12 eV at 2° from the normal to the ab plane, 2.56 at 2° from a and 2.21 along b, with a root mean square of 3.08.", "The resistivity times λ is 14.7 × 10⁻¹⁶ Ω m² at 2° from the normal to the ab plane, 30.2 at 2° from a and 39.3 along b, with a harmonic mean of 23.7.", "The remaining notes are on the crystal's structure and ground state.", "Learned potentials relaxed some other structures of this formula and put them higher, and DFT didn't calculate them, so one may still be lower."]}, "run_times": {"this_property": ["r²SCAN single point with band energies, 5 runs (6 atoms, 480 k-points): from 6 s (bands at 320 k-points) to 26 s (bands at 1,566 k-points) on 16 vCPUs, summing to 65 s.", "BoltzTraP2, band interpolation and Boltzmann transport, 3 runs (6 atoms, 3 bands): from 5 s (221 irreducible k-points) to 15 s (1,566 irreducible k-points) on 4 vCPUs (AMD EPYC), summing to 25 s.", "Together these used 19 vCPU-minutes."]}}